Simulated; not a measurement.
{"material": "AlN/GaN on Al₀.₁₂₅Ga₀.₈₇₅N(0001)", "family": "junctions of wurtzite nitrides and oxides", "design": {"substrate": "Al0.125Ga0.875N", "face": "0001", "first": "AlN", "second": "GaN"}, "junction": "AlN/GaN on Al₀.₁₂₅Ga₀.₈₇₅N(0001)", "substrate": "Al0.125Ga0.875N", "face": "0001", "method": "VASP. Each layer is strained to the substrate's lattice and relaxed in r²SCAN+rVV10. Its band edges are HSE06's, plus the shift that spin–orbit coupling gives the valence edge in r²SCAN. A superlattice of the two, relaxed in r²SCAN, lines them up. An alloy's conduction edge is the centre of its lowest unfolded valley.", "check_against_measurements": {"summary": "Against ten measured wurtzite junctions, all with GaN or ZnO as one side, changes in the barrier for holes were worse than predicting none. That comes from ScAlN on GaN, which missed a second-hand value (Jin et al., 2020, as quoted by Lonergan et al., 2026) by 0.79 eV. Our DFT code gives the same barrier within 0.01, and the cause is unchecked. Scandium was left out of these rules after that was seen. The other nine missed by 0.07 on average, where their measured barriers average only 0.11 and none is over 0.25, so they miss the bar too. Of four barriers for electrons, two came out at about half the measured value, and one at over twice it. Larger barriers are unchecked, and the gaps weren't scored.", "properties": {"barrier for electrons": {"bar": "missed, with only four measured junctions against the six needed, which were 0.18 eV off on barriers that average 0.33", "least_change_taken_as_resolved": "0.35 eV"}, "barrier for holes": {"bar": "missed, with an error in a change of 0.25 eV, or 0.09 without one junction with scandium, where predicting no change has 0.17 and the bar is half of that", "least_change_taken_as_resolved": "0.35 eV"}}, "failed": {"barrier for holes, counting one junction with scandium, which was then left out of the family": "an error in a change of 0.25 eV, against a bar of 0.09 and 0.17 for predicting no change"}}, "limits": "The atoms are at rest and the interfaces abrupt. Each layer is taken as coherent and uniform, whether or not it could be grown so. This method's gaps are mostly too small, by up to about 0.3 eV in cubic III–V compounds, 0.5 in cubic II–VI ones and 0.9 in ZnO, so it can close a narrow gap that is really open. On this polar face the layers' polarisation gives them fields. The barriers are the steps at the interfaces, without those.", "definition": "A barrier is the step in energy that a carrier meets in passing from the first layer into the second, as the mean of the superlattice's two interfaces. For electrons it is the second layer's conduction edge less the first's, and for holes the first layer's valence edge less the second's.", "barriers_eV": {"HSE06": {"electrons": -1.37, "holes": -0.535}, "HSE06 with spin–orbit coupling": {"electrons": -1.37, "holes": -0.538}}, "alignment_as_calculated": "of type I, with both carriers in the second layer", "fields_along_0001_in_the_superlattices_layers_MV_per_cm": [6.5, -5.6], "first_layer": {"material": "AlN", "cell": "four atoms", "unstrained_a_by_Vegards_law_A": 3.102, "mean_strain_in_plane_percent": 2.26, "strain_along_growth_axis_percent": -1.35, "mean_tensile_stress_in_plane_GPa": 10.2, "mean_bond_lengths_A": {"Al–N": 1.91}, "band_gap_eV": {"HSE06": 5.149, "HSE06 with spin–orbit coupling": 5.149}, "HSE06_valleys_above_conduction_edge_eV": {"Γ": [-0.0], "U": [1.0, 1.0, 1.0], "K": [1.19], "M": [1.55, 1.55, 1.55]}, "r2SCAN_splitting_of_top_two_valence_bands_eV": 0.496, "structure_before_relaxing": {"cell_A": [[3.172, 0.0, 0.0], [-1.586, 2.747, 0.0], [0.0, 0.0, 4.904]], "symbols": ["Al", "N", "Al", "N"], "positions_A": [[-0.0, 1.831, 1.226], [-0.0, 1.831, 3.065], [1.586, 0.916, 3.678], [1.586, 0.916, 0.613]]}, "structure_after_relaxing": {"cell_A": [[3.172, 0.0, 0.0], [-1.586, 2.747, 0.0], [0.0, 0.0, 4.903]], "symbols": ["Al", "N", "Al", "N"], "positions_A": [[0.0, 1.831, 1.194], [-0.0, 1.831, 3.096], [1.586, 0.916, 3.645], [1.586, 0.916, 0.645]]}}, "second_layer": {"material": "GaN", "cell": "four atoms", "unstrained_a_by_Vegards_law_A": 3.182, "mean_strain_in_plane_percent": -0.31, "strain_along_growth_axis_percent": 0.15, "mean_tensile_stress_in_plane_GPa": -1.4, "mean_bond_lengths_A": {"Ga–N": 1.944}, "band_gap_eV": {"HSE06": 3.243, "HSE06 with spin–orbit coupling": 3.241}, "HSE06_valleys_above_conduction_edge_eV": {"Γ": [0.0], "U": [2.16, 2.16, 2.16], "K": [3.04], "M": [3.17, 3.17, 3.17]}, "r2SCAN_splitting_of_top_two_valence_bands_eV": 0.004, "structure_before_relaxing": {"cell_A": [[3.172, 0.0, 0.0], [-1.586, 2.747, 0.0], [0.0, 0.0, 5.191]], "symbols": ["Ga", "N", "Ga", "N"], "positions_A": [[-0.0, 1.831, 1.298], [-0.0, 1.831, 3.244], [1.586, 0.916, 3.893], [1.586, 0.916, 0.649]]}, "structure_after_relaxing": {"cell_A": [[3.172, 0.0, 0.0], [-1.586, 2.747, 0.0], [0.0, 0.0, 5.189]], "symbols": ["Ga", "N", "Ga", "N"], "positions_A": [[0.0, 1.831, 1.295], [0.0, 1.831, 3.246], [1.586, 0.916, 3.889], [1.586, 0.916, 0.651]]}}, "superlattice_before_relaxing": {"cell_A": [[3.172, 0.0, 0.0], [-1.586, 2.747, 0.0], [0.0, 0.0, 30.275]], "symbols": ["Al", "N", "Al", "N", "Al", "N", "Al", "N", "Al", "N", "Al", "N", "Ga", "N", "Ga", "N", "Ga", "N", "Ga", "N", "Ga", "N", "Ga", "N"], "positions_A": [[-0.0, 1.831, 1.194], [-0.0, 1.831, 3.096], [1.586, 0.916, 3.645], [1.586, 0.916, 0.645], [-0.0, 1.831, 6.097], [-0.0, 1.831, 7.999], [1.586, 0.916, 8.548], [1.586, 0.916, 5.548], [-0.0, 1.831, 11.0], [-0.0, 1.831, 12.902], [1.586, 0.916, 13.451], [1.586, 0.916, 10.451], [0.0, 1.831, 16.003], [-0.0, 1.831, 17.954], [1.586, 0.916, 18.598], [1.586, 0.916, 15.36], [0.0, 1.831, 21.192], [-0.0, 1.831, 23.143], [1.586, 0.916, 23.787], [1.586, 0.916, 20.549], [0.0, 1.831, 26.381], [-0.0, 1.831, 28.332], [1.586, 0.916, 28.976], [1.586, 0.916, 25.738]]}, "superlattice_after_relaxing": {"cell_A": [[3.172, 0.0, 0.0], [-1.586, 2.747, 0.0], [0.0, 0.0, 30.275]], "symbols": ["Al", "N", "Al", "N", "Al", "N", "Al", "N", "Al", "N", "Al", "N", "Ga", "N", "Ga", "N", "Ga", "N", "Ga", "N", "Ga", "N", "Ga", "N"], "positions_A": [[-0.0, 1.831, 1.2], [-0.0, 1.831, 3.091], [1.586, 0.916, 3.655], [1.586, 0.916, 0.645], [-0.0, 1.831, 6.109], [-0.0, 1.831, 7.998], [1.586, 0.916, 8.562], [1.586, 0.916, 5.545], [-0.0, 1.831, 11.016], [-0.0, 1.831, 12.906], [1.586, 0.916, 13.469], [1.586, 0.916, 10.452], [0.0, 1.831, 16.003], [0.0, 1.831, 17.964], [1.586, 0.916, 18.593], [1.586, 0.916, 15.361], [0.0, 1.831, 21.183], [0.0, 1.831, 23.144], [1.586, 0.916, 23.772], [1.586, 0.916, 20.555], [0.0, 1.831, 26.36], [0.0, 1.831, 28.321], [1.586, 0.916, 28.953], [1.586, 0.916, 25.732]]}, "run_times": ["r²SCAN+rVV10 relaxation of a strained layer in VASP, 2 runs (4 atoms): 72 to 80 s each on 16 vCPUs (AMD EPYC).", "r²SCAN and HSE06 levels of a strained layer in VASP, 2 runs (4 atoms): 85 to 302 s each on 16 vCPUs (Intel Xeon).", "r²SCAN levels of a strained layer, without and with spin–orbit coupling, in VASP, 2 runs (4 atoms): 30 to 46 s each on 16 vCPUs (AMD EPYC).", "r²SCAN relaxation of the superlattice in VASP (24 atoms): 289 s on 16 vCPUs (AMD EPYC)."]}